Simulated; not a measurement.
{"formula": "MnPt3", "space_group": "Pm-3m", "property": "surface energy and work function", "of": {"face": "(1 0 0)", "terminations": ["MnPt, with 2 Pt at 1.95 Å beneath it as cut", "2 Pt, with MnPt at 1.95 Å beneath it as cut"]}, "method": {"name": "r²SCAN on a slab", "program": "dft", "known_error": "In our r²SCAN tests on four faces of Fe and Ni, work functions were 0.25 to 1.0 eV too low, and Fe's mean surface energy matched measurement; other magnets' are untested."}, "notes": ["The slab was started in the crystal's magnetic order, and no other was tried at the face.", "The surface stress is rough: in our test on one face of a metal, it went from 0.8 to 1.9 N/m with the mesh and the thickness.", "The moments are sizes, for each element's outermost atoms, however deep those lie. Each is within a sphere whose radius is about 0.4 of its atom's shortest bond, so a change in that bond at the face changes the value by that alone.", "The cut breaks 26.2 Mn–Pt (2.76 Å) and 26.2 Pt–Pt (2.76 Å) bonds per nm², for the two new faces together.", "The slab's two sides differ, so its energy and stress are their means, and any pair of numbers is in the order of the terminations.", "The slab is bare and stoichiometric. A learned potential (PET-OMat) chose its cut and starting positions, from which r²SCAN relaxed it, with its middle held. A reconstruction may have been missed, and no other thickness was tried.", "The values leave out spin–orbit coupling.", "The remaining notes are on the crystal's structure and ground state.", "r²SCAN can give a metal moments that are too large, or that the real one lacks, and can choose the wrong order."], "caution": "The crystal's structure or ground state is in some doubt; see the notes after the results.", "structure": {"cell": {"a": 3.909}, "sites": [["Mn", "1a", 0, 0, 0], ["Pt", "3c", 0, 0.5, 0.5]], "relaxed_in": "r²SCAN", "starting_structure": "a measured one from the Crystallography Open Database", "slab": {"atoms": 12, "thickness_A": 11.7, "surface_cell": {"a": 3.91, "b": 3.91, "gamma": 90.0}}}, "values": {"mean_surface_energy_J_per_m2": 2.15, "work_function_eV": [4.84, 5.4], "mean_tensile_surface_stress_averaged_over_directions_N_per_m": 2.3, "outer_atoms_move_out_from_slab_middle_A": [{"Mn": 0.02, "Pt": -0.03}, {"Pt": -0.06}], "moment_within_spheres_of_topmost_atoms_μB": [{"Mn": 4.3}, {"Mn": 4.07}], "their_moment_within_spheres_in_the_crystal_μB": [{"Mn": 4.06}, {"Mn": 4.06}]}, "ground_state": {"method": "r²SCAN", "program": "dft", "energy_above_hull_meV_per_atom": 0, "magnetic_order": "ferromagnetic"}, "notes_on_the_results": {"notes": ["The remaining notes are on the crystal's structure and ground state.", "Learned potentials relaxed some other structures of this formula and put them higher, and DFT didn't calculate them, so one may still be lower."]}, "run_times": {"this_property": ["The learned potential PET-OMat, first guess at the structure, which DFT may not use (4 atoms): 10 s on 4 vCPUs (AMD EPYC).", "The learned potential PET-OMat, screening and relaxations of candidate slabs, 3 runs (at most 96 atoms): from 22 s (1 face) to 73 s (8 faces) on 16 vCPUs (Intel Xeon), summing to 2.0 min.", "r²SCAN relaxation in a fixed cell, 4 runs (spin-polarised, cell with vacuum): from 40 s (20 atoms, 49 k-points, 4 steps) to 11 min (32 atoms, 35 k-points, 4 steps) on 16 vCPUs (AMD EPYC), summing to 17 min.", "r²SCAN single point, 5 runs (spin-polarised): from 23 s (20 atoms, 100 k-points, cell with vacuum) to 6.5 min (32 atoms, 70 k-points, cell with vacuum) on 16 vCPUs (AMD EPYC), summing to 11 min.", "r²SCAN single point, 3 runs (4 atoms, spin-polarised): from 38 s (3,332 k-points) to 1.9 min (3,360 k-points) on 4 vCPUs (AMD EPYC), summing to 4.0 min.", "Together these used 8.3 vCPU-hours.", "These runs were for 4 cuts of its faces together."]}}